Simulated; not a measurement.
{"formula": "Ru3Sn7", "space_group": "Im-3m", "property": "relaxed structure and ground state", "method": {"name": "PBEsol", "program": "dft", "in_general": "The crystal is relaxed with density functional theory in a plane-wave PAW code, using PBEsol, a GGA functional, with spin. DFT starts from a learned potential's guess (PET-MAD or PET-OMat) where that lies near the starting structure, and from the starting structure too where the guess goes far. A few collinear magnetic orders are tried wherever a moment survives, and the relaxation keeps the starting symmetry unless such an order lowers it. All this is at 0 K, for perfectly ordered crystals, without zero-point energy, spin–orbit coupling, a Hubbard U or long-range dispersion forces."}, "structure": {"cell": {"a": 9.341}, "sites": [["Ru", "12e", 0.3453, 0, 0], ["Sn", "12d", 0.25, 0, 0.5], ["Sn", "16f", 0.161, 0.161, 0.161]], "relaxed_in": "PBEsol", "starting_structure": "a measured one from the Crystallography Open Database", "before_relaxation": {"space_group": "Im-3m", "cell": {"a": 9.353}, "sites": [["Ru", "12e", 0.3451, 0, 0], ["Sn", "12d", 0.25, 0, 0.5], ["Sn", "16f", 0.1611, 0.1611, 0.1611]]}}, "values": {"volume_Å3_per_atom": 20.38, "density_g_per_cm3": 9.24, "formation_energy_eV_per_atom": -0.233, "band_gap_eV": 0.0, "magnetic_order": "none"}, "measured": ["Measured at an unlisted temperature: a = 9.353 Å (Eriksson and Lanner, Acta Crystallographica E, 2001; COD 2200583). The relaxed volume is 0.4% smaller. In the measured cell, the relaxed fractional coordinates put every atom within 0.01 Å of its measured place."], "notes_on_the_results": {"notes": ["Relaxed Ru₃Sn₇: space group Im-3m, 20 atoms in the primitive cell, 20.38 Å³ per atom, 9.24 g/cm³", "Neighbours: Ru has 8 Sn (4 at 2.74 and 4 at 2.75 Å) and 1 Ru at 2.89 Å. Sn1 has 4 Ru at 2.75 Å and 4 Sn at 3.30 Å. Sn2 has 3 Ru at 2.74 Å and 4 Sn (1 at 2.88 and 3 at 3.01 Å).", "Formation energy: −0.233 eV per atom, from hcp Ru (space group P6_3/mmc) and white Sn (space group I4_1/amd; PBEsol puts this form 26 meV per atom lower than grey Sn).", "Magnetism: no moments. No lower state came from starting with parallel spins.", "Band gap (PBEsol): none, so it is a metal. The density of states at the Fermi level, averaged over about 0.1 eV, is 0.43 per eV per atom."]}, "run_times": {"this_calculation": ["PBEsol single point, 5 runs (20 atoms): from 10 s (5×5×5 k-mesh, light settings) to 22 s (6×6×6 k-mesh) on 4 vCPUs (Intel Xeon), summing to 85 s.", "PBEsol relaxation (20 atoms, 4×4×4 k-mesh, 5 steps): 21 s on 4 vCPUs (Intel Xeon).", "PBEsol relaxation (20 atoms, 5×5×5 k-mesh, 4 steps): 13 s on 16 vCPUs (AMD EPYC).", "PBEsol single point with band energies (20 atoms, 5×5×5 k-mesh, bands at 29 k-points): 26 s on 4 vCPUs (Intel Xeon).", "Together these used 12 vCPU-minutes."]}}